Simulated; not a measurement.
{"step": "Ru(Me-amd)2(CO)2* → Ru(CH3NC(CH3)NCH2)(Me-amd)(CO)2* + H*", "abbreviations": {"Me-amd": "N,N'-dimethylacetamidinate, C4H9N2"}, "face": "RuAl(100)", "about": "Part of a network of reactions for the thermal atomic layer deposition of RuAl on itself. The slab was cut from the crystal at rev-vdW-DF2's lattice (a = 2.993 Å), and is 8.8 Å thick, with its lowest 57% of atoms held and Al outermost. In rev-vdW-DF2 it had the lowest surface energy of 8 endings of 5 low-index faces that aren't polar, each in its smallest cell, at chemical potentials midway between those of the film's equilibria with its two neighbouring solids. In rev-vdW-DF2's tests of this slab with Cl, CO and an adatom, a finer k-mesh than the energies' moved an energy of adsorption by up to 0.02 eV (0.9%), a wider cell (where the site was the same) by 0.02 eV (0.9%), and more held layers by 0.02 eV (1.2%), where the percentages are of those energies' mean size.", "method": "Plane-wave PAW DFT in our DFT code. rev-vdW-DF2 made the structures and vibrations, from starts that learned potentials proposed, and r²SCAN+rVV10, optB88-vdW and RPBE are single points on those structures. optB88-vdW is close kin to rev-vdW-DF2, so their agreement shows little, and RPBE has no dispersion, so it binds large fragments too weakly. A star marks what is adsorbed. Each fragment is alone in its cell on a clean face, where a film that grows is crowded and rough. Energies are electronic, with no zero-point energy unless they say so. The slab is Al72Ru54, with its lowest 72 atoms held, in a cell of 1.61 nm² by 30 Å, with a dipole correction. Its k-mesh is 2×2 shifted for structures and 3×3 for energies, which are extrapolated from a Gaussian smearing of 0.2 eV. Each energy had a search for lower electronic states. rev-vdW-DF2's also tested for a magnet, and the other methods have spin only where it found one. Wavenumbers are with the slab held still, so by the reduced mass the stretch of a bond to one of its atoms is too low, by up to about half where that atom is much the lighter. Reactants and products are each at their lowest found, and apart, from runs that aren't among those timed here. For a metal complex that any cycle doses, a whole silane, H2, O2, O3 and N2O, that is only among the forms in which it lands from the gas. Free molecules and solids were relaxed in rev-vdW-DF2 too, in cells and meshes of their own, and each method has one cutoff for them and the slab. Atoms count as bonded within 1.22 times the sum of their covalent radii plus 0.1 Å, and hollows of different stacking aren't told apart.", "search": "The learned potential PET-MAD began 18 scans and 40 guesses with the bonds half made, and refined the lowest, which it also tried at 24 other places. Another learned potential climbed from 32 copies of the lowest tops. DFT tried 2 of the lowest paths, and a lower one may exist. Moves between sites and conformers are taken to be faster than the step. One calculator jumped between all these structures, which is the likely cause of any warning on its trajectory's energy.", "known_errors": ["Against 15 barriers of small molecules on Ru, Rh, Ir and NiAl, derived from measurements (three are those of functionals that match molecular beams, one of them RPBE), the mean absolute error was 0.41 eV (46% of the mean size) in rev-vdW-DF2, 0.50 (55%) in r²SCAN+rVV10, 0.35 (39%) in optB88-vdW and 0.16 (18%) in RPBE. On average rev-vdW-DF2 put the 7 from the gas 0.56 eV (77%) too low, the 5 splittings on the surface 0.29 eV (31%) too low and the 3 recombinations 0.28 eV (22%) too high. In rev-vdW-DF2, 29 differences between them of over 0.2 eV (0.87 on average) were 58% off, and 86% had the right sign. So rev-vdW-DF2 missed our pass mark (0.2 eV and 25%, with differences under 50% off and 85% right in sign). RPBE met it. Trends between faces are barely tested. No measured case had a halogen, a precursor or a large ligand, or was on Mo or a silicide.", "In all 26 whole reactions that were checked against tabulated enthalpies (of metal halides, carbonyls and RuO₄), all four methods put the way from the gaseous precursor to the film too far uphill, by a mean 1.6 to 1.9 eV a molecule (47% to 57% of the mean size). Their spread doesn't show this error, and how it's shared among the steps is unknown.", "A random 162 steps were searched again on PET-MAD alone, about three times as hard and from another seed. In rev-vdW-DF2 its top was over 0.1 eV lower (about 14% of a typical barrier) in 24, and that much higher in 11. Only 10 of the lower ones were converged saddles that lead to the products, and those were at most 0.5 eV lower.", "As a test of the program alone, VASP made r²SCAN+rVV10 single points on the same structures for 1099 steps of smaller fragments without spin. Its barriers differed from our DFT code's by a mean 0.004 eV (0.6% of their mean size), and by at most 0.03."], "outcome": "The top is a saddle that was converged on DFT's forces, with a negative curvature along its mode. DFT relaxations from its two sides gave the structures before and after it. Those could stop at 0.05 eV/Å, so either may be a shelf and no true minimum.", "top_above_the_reactants_eV": {"rev-vdW-DF2": 1.59, "r²SCAN+rVV10": 1.66, "optB88-vdW": 1.7, "RPBE": 1.6, "range": "0.11 eV, 7% of their mean size (0.11 eV without RPBE)"}, "top_above_the_free_molecule_eV": {"rev-vdW-DF2": -0.6, "r²SCAN+rVV10": -0.57, "optB88-vdW": -0.73, "RPBE": 1.53, "range": "2.26 eV, 264% of their mean size (0.16 eV without RPBE)", "signs": "differ, but only by RPBE's"}, "reaction_energy_eV": {"rev-vdW-DF2": -1.89, "r²SCAN+rVV10": -1.74, "optB88-vdW": -1.97, "RPBE": -1.55, "range": "0.42 eV, 23% of their mean size (0.23 eV without RPBE)", "signs": "agree"}, "rates": {"about": "By transition-state theory, at kT/h over the highest in free energy of the top and the two sides, with no tunnelling, diffusion or count of equivalent paths. Where two fragments meet, a constant is per site, and is to be multiplied by both coverages. The adsorbate's atoms vibrate harmonically on a rigid slab, with imaginary modes and those under 50 cm⁻¹ raised to that, which understates the entropy of what is loosely bound.", "°C": [200, 300, 400], "forward": {"rev-vdW-DF2_zero_point_change_to_the_top_eV": -0.18, "rev-vdW-DF2_prefactor_over_the_top_at_300_°C_per_s": "4.0e+12", "log10_rate_constant_per_s": {"rev-vdW-DF2": [-2.5, 0.2, 2.1], "r²SCAN+rVV10": [-3.2, -0.4, 1.6], "optB88-vdW": [-3.7, -0.8, 1.3], "RPBE": [-2.6, 0.1, 2.0], "range": [1.2, 1.0, 0.8], "range_without_RPBE": [1.2, 1.0, 0.8]}}, "backward": {"rev-vdW-DF2_zero_point_change_to_the_top_eV": -0.09, "rev-vdW-DF2_prefactor_over_the_top_at_300_°C_per_s": "3.0e+14", "log10_rate_constant_per_s": {"rev-vdW-DF2": [-21.7, -15.3, -10.8], "r²SCAN+rVV10": [-20.8, -14.6, -10.2], "optB88-vdW": [-23.7, -17.0, -12.2], "RPBE": [-18.2, -12.4, -8.3], "range": [5.5, 4.6, 3.9], "range_without_RPBE": [2.9, 2.4, 2.0]}}, "from_the_gas": {"about": "Of an ideal gas that is trapped at every collision, and then either leaves or takes this step, on 15 sites a nm².", "collisions_per_site_and_s_at_10_Pa": [4500.0, 4100.0, 3700.0], "log10_chance_per_collision": {"rev-vdW-DF2": [-1.3, -2.7, -3.6], "r²SCAN+rVV10": [-1.6, -2.9, -3.8], "optB88-vdW": [-0.3, -1.6, -2.6], "RPBE": [-24.0, -21.4, -19.5], "range": [23.7, 19.8, 16.9], "range_without_RPBE": [1.3, 1.3, 1.2]}}}, "in_rev-vdW-DF2": {"apart": {"Ru(Me-amd)2(CO)2*": "Ru to 1 Al; N to 1 Al; O to 1 Al (×2); C to 1 Al", "Ru(CH3NC(CH3)NCH2)(Me-amd)(CO)2*": "Ru to 2 Al; C to 1 Al (×2); N to 1 Al (×4)", "H*": "H to 1 Al"}, "along_the_path": {"before": {"eV_against_the_top_on_the_structures_mesh": -1.16, "parting_C28–H31_Å": 1.1, "bonded": "Ru to 1 Al; N to 1 Al; C to 1 Al (×2); O to 1 Al (×2)"}, "top": {"eV_against_the_top_on_the_structures_mesh": 0.0, "parting_C28–H31_Å": 1.48, "bonded": "Ru to 1 Al; N to 1 Al; C to 1 Al (×3); H to 1 Al; O to 1 Al (×2)"}, "after": {"eV_against_the_top_on_the_structures_mesh": -1.12, "parting_C28–H31_Å": 2.36, "bonded": "Ru to 1 Al; N to 1 Al; C to 1 Al (×2); H to 1 Ru; O to 1 Al (×2); C to 2 Al"}}, "at_the_top": {"bonds_to_the_slab_Å": {"Ru1–Al(s)": [2.89], "N27–Al(s)": [2.07], "C28–Al(s)": [2.38], "H31–Al(s)": [1.81], "C32–Al(s)": [2.33], "O33–Al(s)": [2.09], "C34–Al(s)": [2.06], "O35–Al(s)": [1.89]}, "own_bonds_Å": {"Ru1–N6": 2.06, "C2–N6": 1.44, "N6–C7": 1.35, "C7–C8": 1.5, "Ru1–N12": 2.31, "C7–N12": 1.32, "N12–C13": 1.44, "Ru1–N21": 2.13, "C17–N21": 1.44, "N21–C22": 1.29, "C22–C23": 1.5, "Ru1–N27": 2.27, "C22–N27": 1.42, "N27–C28": 1.49, "Ru1–C32": 1.83, "C32–O33": 1.22, "Ru1–C34": 2.0, "C34–O35": 1.32}, "bader_charge_e": -2.71, "bader_charges_e": {"Ru1": 1.03, "C2": 0.37, "N6": -1.08, "C7": 1.03, "C8": 0.01, "N12": -1.15, "C13": 0.38, "C17": 0.36, "N21": -1.15, "C22": 1.0, "C23": -0.0, "N27": -1.22, "C28": -0.08, "C32": 0.43, "O33": -1.29, "C34": -0.06, "O35": -1.33}, "work_function_eV": {"clean": 3.39, "with_it": 2.73}, "largest_move_of_a_slab_atom_Å": 0.15, "wavenumbers_cm-1": "1355i 34 48 58 67 72 77 81 89 96 98 103 119 125 136 143 146 168 179 208 212 223 234 238 267 283 307 315 332 338 343 362 403 412 459 490 505 512 524 541 553 557 576 580 628 723 777 783 912 928 964 976 1000 1007 1053 1070 1084 1087 1097 1106 1108 1117 1137 1142 1146 1190 1247 1338 1343 1372 1379 1380 1394 1413 1418 1421 1424 1426 1429 1430 1441 1443 1445 1451 1472 1575 1592 1651 2857 2870 2885 2925 2926 2927 2936 2947 2953 2955 2985 2987 2990 3007 3011 3014 3049", "structure_Å": "Ru1 0.00 0.00 2.81; C2 -0.12 -2.84 4.26; H3 -1.06 -3.04 3.73; H4 -0.19 -3.28 5.27; H5 0.69 -3.37 3.71; N6 0.11 -1.42 4.31; C7 1.01 -0.81 5.11; C8 1.55 -1.49 6.34; H9 0.74 -1.96 6.91; H10 2.07 -0.78 7.00; H11 2.26 -2.28 6.05; N12 1.32 0.39 4.66; C13 2.20 1.33 5.29; H14 3.12 1.47 4.70; H15 2.50 1.05 6.31; H16 1.71 2.32 5.36; C17 -2.32 0.80 5.01; H18 -2.75 1.70 5.48; H19 -1.76 0.22 5.76; H20 -3.14 0.16 4.64; N21 -1.45 1.10 3.91; C22 -1.47 2.17 3.20; C23 -2.35 3.36 3.41; H24 -2.31 3.73 4.44; H25 -3.40 3.08 3.19; H26 -2.08 4.18 2.73; N27 -0.58 2.07 2.09; C28 0.49 3.10 2.12; H29 1.31 2.82 2.79; H30 0.09 4.08 2.44; H31 0.94 2.62 0.80; C32 1.41 -0.93 2.09; O33 2.41 -1.64 2.09; C34 -1.49 -0.77 1.72; O35 -2.69 -0.26 1.88; Al(s) 0.80 0.00 0.04; Al(s) -1.26 2.08 0.14; Al(s) 0.84 4.27 0.08; Al(s) 2.92 -2.07 0.12; Al(s) -1.26 -2.06 0.13; Al(s) -3.37 -0.03 0.14"}}, "notes": ["Ru(Me-amd)2(CO)2* is taken as it lands from the gas, with no full bond from its Ru to the slab. A form with one may be much lower, and may be the one in which it lands on another face.", "Whatever has over nine atoms other than H is in a wider cell than the rest. Each energy is taken against its own cell's clean slab."], "run_times": ["a search for a fragment's poses with the learned potential PET-MAD (161 atoms): 1,604 s on 16 vCPUs (AMD EPYC).", "a search for a step's saddles with the learned potential PET-MAD (161 atoms): 5,742 s on 16 vCPUs (Intel Xeon).", "rev-vdW-DF2 search for a saddle and its ends in our DFT code, with the learned potential PET-MAD choosing the steps (161 atoms): 2,986 s on 16 vCPUs (Intel Xeon).", "rev-vdW-DF2 relaxation of a slab in our DFT code (126 atoms): 84 s on 16 vCPUs (AMD EPYC).", "rev-vdW-DF2 single point on a slab in our DFT code, with a search for lower electronic states, 3 runs (126 to 161 atoms): 59 to 1,561 s each on 16 vCPUs (AMD EPYC, Intel Xeon).", "r²SCAN+rVV10 single point on a slab in our DFT code, with a search for lower electronic states, 2 runs (126 to 161 atoms): 273 to 452 s each on 16 vCPUs (AMD EPYC, Intel Xeon).", "optB88-vdW single point on a slab in our DFT code, with a search for lower electronic states, 2 runs (126 to 161 atoms): 100 to 161 s each on 16 vCPUs (AMD EPYC, Intel Xeon).", "RPBE single point on a slab in our DFT code, with a search for lower electronic states, 2 runs (126 to 161 atoms): 68 to 82 s each on 16 vCPUs (AMD EPYC).", "searches for saddles and their ends with a learned potential, and not DFT (161 atoms): 32 s on one shared H100.", "rev-vdW-DF2 force constants of an adsorbate by finite differences in our DFT code, 6 runs (161 atoms): 839 to 2,933 s each on 16 vCPUs (AMD EPYC, Intel Xeon)."]}